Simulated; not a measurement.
{"formula": "Al2GeO5", "space_group": "P-1", "property": "point defect", "of": {"defect": "N on O's site", "site": ["O", "2i", 0.2519, 0.5117, 0.7326]}, "method": {"name": "HSE06 supercell at one k-point, with the atoms held where r²SCAN left them after a search in PBEsol, and corrected for its size", "program": "VASP 6.6.1, with our DFT code for the band gap and the permittivities, and pydefect 0.10.1 for the correction"}, "notes": ["Only the nearest neighbours are listed, so longer bonds may be left out.", "The remaining notes are on the crystal's structure and ground state.", "The gap in r²SCAN is typically 20 to 30% too narrow, by our tests."], "caution": "Some of these results are doubtful; see the notes after them.", "structure": {"cell": {"a": 5.641, "b": 7.262, "c": 8.03, "alpha": 73.91, "beta": 89.86, "gamma": 78.86}, "sites": [["Al", "2i", 0.0446, 0.3177, 0.2971], ["Al", "2i", 0.1409, 0.9025, 0.3898], ["Al", "2i", 0.3392, 0.1078, 0.0885], ["Al", "2i", 0.4484, 0.7083, 0.6974], ["Ge", "2i", 0.2059, 0.7015, 0.066], ["Ge", "2i", 0.309, 0.2944, 0.6679], ["O", "2i", 0.048, 0.2918, 0.0597], ["O", "2i", 0.0583, 0.2833, 0.5475], ["O", "2i", 0.1367, 0.8826, 0.631], ["O", "2i", 0.1639, 0.8989, 0.159], ["O", "2i", 0.2519, 0.5117, 0.7326], ["O", "2i", 0.258, 0.4882, 0.2438], ["O", "2i", 0.3215, 0.1185, 0.3183], ["O", "2i", 0.3732, 0.1029, 0.8625], ["O", "2i", 0.4425, 0.7256, 0.4607], ["O", "2i", 0.4465, 0.7171, 0.9284]], "relaxed_in": "r²SCAN", "starting_structure": "a guess, made by putting other elements into another crystal's structure, and relaxing or resizing it with learned potentials"}, "values": {"host_band_gap_eV": 6.04, "stable_charges": [0, -1], "further_charges_may_be_stable": true, "transition_levels": [{"charges": "0/-1", "above_valence_band_eV": 2.99, "below_conduction_band_eV": 3.05}]}, "ground_state": {"method": "r²SCAN", "program": "our DFT code", "energy_above_hull_meV_per_atom": 0, "magnetic_order": "none"}, "notes_on_the_results": {"notes": ["Charges from +1 to −1 were calculated, in a supercell of 96 atoms whose images lie 9.8 Å apart. There, at one mean-value k-point, away from Γ, VASP relaxed ten defect structures with PBEsol, and then, with r²SCAN, the best at each charge that the defect held. A relaxation stops, often at its first step in the second functional, once it is predicted to gain under 4 meV more in the first or 8 meV in the second, and that gain is counted. One that runs out of steps may have up to 50 meV left. The size correction (after Kumagai and Oba) uses a static permittivity of 8.0 to 9.1 by axis. Of three sites it is on the one that is lowest at a charge of −1, by 0.20 and 0.70 eV in PBEsol. Its other charges were started only there, and on another site its levels may differ. Of the ten sites that O has, only three were calculated.", "VASP then ran HSE06 on three of the defect's structures and on the perfect cell, with the atoms held. Those are the states that were stable in r²SCAN or might become so, and the hybrid hasn't tested any other charge. The valence-band top is the perfect cell's highest level, moved by r²SCAN's step from its k-point to the true top, and the gap of 6.0 eV is HSE06's by our DFT code.", "The study in r²SCAN has these doubts. At a charge of +1, but for the move of the valence-band top to HSE06's, holes are bound hardly more deeply than in the perfect crystal, if at all, and may lie on the host. So that charge isn't counted. Whether a charge more positive than 0 is stable isn't known, since that turns on an energy that this method can't give. The hybrid ran only on its structures, so a level beside a charge of +1 isn't settled here either.", "As the Fermi level rises through the gap, the defect's charge goes from 0 to −1. (0/−1) lies 2.99 eV above the valence-band top and 3.05 eV below the conduction-band bottom. No positive state was found to be stable in the gap (though the crossing (+1/0) lies only 0.20 eV inside the valence band).", "Counting from the valence-band top, the study from r²SCAN's energies, in the same gap, has (+1/0) at 0.40 eV; (0/−1) at 3.12 eV. Not all of that study's levels are settled.", "At a charge of −1, it has 1 Ge at 1.74 Å and 2 Al at 1.83 to 1.87 Å, where O had 1 Ge at 1.77 Å and 2 Al at 1.85 to 1.93 Å. At a charge of 0, with one unpaired electron and 81% of the atoms' spin on one N, it has 1 Ge at 1.81 Å and 2 Al at 1.89 to 1.94 Å, where O had 1 Ge at 1.77 Å and 2 Al at 1.85 to 1.93 Å.", "At a charge of +1, HSE06 leaves a force of 1.1 eV/Å, net of any in the perfect cell, on an atom of a localised state that misses being stable by 0.20 eV, so that state might gain up to some tenths of an eV by relaxing.", "HSE06 often makes so wide a gap too narrow, by a few tenths of an eV or, in the widest, by over 2 eV, so levels may lie further from one edge or both than is given, and one just inside the true gap may be missed."], "on_the_method": {"known_error": "Only two deep acceptors' levels were checked, which were 0.06 and 0.13 eV deeper than measured."}}, "run_times": {"this_property": ["Our DFT code, r²SCAN single point (32 atoms, 36 k-points): 13 s on 16 vCPUs (Intel Xeon).", "Our DFT code, HSE06 single point with band energies (32 atoms, 18 k-points, bands at 1 k-point): 76 s on 16 vCPUs (Intel Xeon).", "Our DFT code, r²SCAN single point with band energies (32 atoms, 60 k-points, bands at 4 k-points): 10 s on 16 vCPUs (Intel Xeon).", "Our DFT code, r²SCAN DFPT Γ-point phonons, permittivity and Born charges with their ground state (32 atoms, 36 k-points, further k-points of its own for the field's response): 1.8 min on 16 vCPUs (AMD EPYC).", "pydefect, finite-size charge corrections, 12 runs: 2 s each on 4 vCPUs, summing to 24 s.", "Its runs, timed or not, include those on the perfect crystal, and the semilocal search for the defect's structures."]}}